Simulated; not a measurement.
{"formula": "Y3ZrSb4", "space_group": "Cmmm", "property": "relaxed structure and formation energy", "method": {"name": "r²SCAN+rVV10", "program": "dft"}, "notes": ["A learned potential took the relaxation's first steps, and DFT finished it. No distortion of lower symmetry was looked for, except any that an order of spins or orbitals brings, so the crystal may be unstable against one.", "The values with spin–orbit coupling rest on a further run, with no atom moved. All the others leave it out.", "The hull is built from a list of measured and predicted phases of these elements, in the same method. Most of those were relaxed by a learned potential and then loosely by DFT, which in a few left the potential's cell as it was.", "In our tests the cohesive energies of 22 transition metals missed by 0.4 eV per atom on average, and a compound carries its elements' errors in proportion.", "The states at the Fermi level are averaged over about 0.1 eV.", "A label such as Y1 counts that element's sites, in the structure's order.", "The formation energy is relative to hcp Y (ferromagnetic in r²SCAN+rVV10, unlike the real metal; the moments lower that metal by about 40 meV per Y atom), ω-Zr (lower in r²SCAN+rVV10 than its usual form) and rhombohedral Sb.", "Our list of phases has no other structure of this formula, so none was compared."], "values": {"formation_energy_eV_per_atom": -1.226, "energy_above_hull_meV_per_atom": 36, "cohesive_energy_eV_per_atom": 5.0, "band_gap_eV": 0.0, "states_at_fermi_level_per_eV_per_atom": 0.28, "unenhanced_sommerfeld_coefficient_mJ_per_K2_per_mol_of_atoms": 0.66, "density_g_per_cm3": 6.25, "volume_Å3_per_atom": 28.08, "magnetic_order": "none", "formation_energy_with_spin_orbit_eV_per_atom": -1.229, "band_gap_with_spin_orbit_eV": 0.0, "states_at_fermi_level_with_spin_orbit_per_eV_per_atom": 0.29, "dimensions_of_bonding": 3, "is_polar": false, "nearest_neighbours_Å": {"Zr–Sb": 2.98, "Y–Sb": 3.04}, "neighbours": {"Y1": "6 Sb at 3.10 Å [octahedron]", "Y2": "6 Sb at 3.04 Å [octahedron]", "Zr": "6 Sb at 2.98 Å [octahedron]", "Sb1": "2 Zr at 2.98 Å and 4 Y (2 at 3.04 and 2 at 3.10 Å)", "Sb2": "1 Zr at 2.98 Å and 5 Y (4 at 3.04 and 1 at 3.10 Å)"}, "lowest_mixture_of_other_formulas": [{"formula": "YSb", "space_group": "Fm-3m", "share_of_atoms": 0.75, "formation_energy_eV_per_atom": -1.405, "structure_is_from": "the Materials Project"}, {"formula": "ZrSb", "space_group": "P2_13", "share_of_atoms": 0.25, "formation_energy_eV_per_atom": -0.836, "structure_is_from": "the Materials Project"}], "energy_above_that_mixture_meV_per_atom": 36}, "structure": {"cell": {"a": 8.618, "b": 12.156, "c": 4.288}, "sites": [["Y", "2a", 0, 0, 0], ["Y", "4f", 0.25, 0.25, 0.5], ["Zr", "2b", 0.5, 0, 0], ["Sb", "4h", 0.26, 0, 0.5], ["Sb", "4i", 0, 0.2552, 0]], "relaxed_in": "r²SCAN+rVV10", "before_relaxation": {"source": "a calculated one from the Alexandria database", "space_group": "Cmmm", "cell": {"a": 8.654, "b": 12.2, "c": 4.315}, "sites": [["Y", "2a", 0, 0, 0], ["Y", "4f", 0.25, 0.25, 0.5], ["Zr", "2b", 0.5, 0, 0], ["Sb", "4h", 0.2599, 0, 0.5], ["Sb", "4i", 0, 0.2553, 0]]}}, "notes_on_the_results": {"notes": ["No lower state came from starting with parallel or opposed spins."], "on_the_method": {"known_error": "On compounds with a large volume per atom in our tests, it missed measured formation enthalpies by 0.06 eV per atom and volumes by 1.7% on average. Its competing phases and elements may have used any of our builds. Put on one zero, their energies agreed within 0.13 meV per atom in nine of ten, but about one magnetic run in fifty ended in another state."}}, "run_times": {"relaxation_and_ground_state": ["The learned potential PET-MAD, first guess at the structure, which DFT may not use (8 atoms): 17 s on 4 vCPUs (AMD EPYC).", "r²SCAN+rVV10 single point, 6 runs (8 atoms): from 8 s (128 k-points, spin-polarised, light settings) to 22 s (384 k-points) on 4 vCPUs (AMD EPYC), summing to 82 s.", "r²SCAN+rVV10 single point, 4 runs (16 atoms, spin-polarised, light settings): from 8 s (4×4×4 k-mesh) to 13 s (64 k-points) on 16 vCPUs (AMD EPYC), summing to 42 s.", "r²SCAN+rVV10 relaxation (8 atoms, 180 k-points, 4 steps): 9 s on 16 vCPUs (AMD EPYC).", "r²SCAN+rVV10 single point with band energies (8 atoms, 224 k-points, bands at 168 k-points): 8 s on 16 vCPUs (AMD EPYC).", "r²SCAN+rVV10 single point with density of states (8 atoms, 105 k-points, 840-point k-mesh for the density of states): 11 s on 16 vCPUs (AMD EPYC).", "r²SCAN+rVV10+SOC single point with density of states (8 atoms, 105 k-points, 840-point k-mesh for the density of states): 28 s on 16 vCPUs (AMD EPYC).", "Together these used 33 vCPU-minutes."]}}